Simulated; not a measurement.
{"formula": "BaAl4O7", "space_group": "Pmn2_1", "property": "point defect", "of": {"defect": "C on O's site", "site": ["O", "4b", 0.2232, 0.8641, 0.3259]}, "method": {"name": "HSE06 supercell at one k-point, with the atoms held where r²SCAN left them after a search in PBEsol, and corrected for its size", "program": "VASP 6.6.1, with our DFT code for the band gap and the permittivities, and pydefect 0.10.1 for the correction"}, "notes": ["The remaining notes are on the crystal's structure and ground state.", "The gap in r²SCAN is typically 20 to 30% too narrow, by our tests."], "caution": "Some of these results are doubtful; see the notes after them.", "structure": {"cell": {"a": 12.823, "b": 5.151, "c": 4.902}, "sites": [["Ba", "2a", 0, 0.1774, 0], ["Al", "4b", 0.1188, 0.6794, 0.4802], ["Al", "4b", 0.2495, 0.1781, 0.4708], ["O", "2a", 0, 0.7966, 0.3668], ["O", "4b", 0.1324, 0.735, 0.8288], ["O", "4b", 0.1365, 0.3515, 0.4076], ["O", "4b", 0.2232, 0.8641, 0.3259]], "relaxed_in": "r²SCAN", "starting_structure": "a calculated one from the Alexandria database"}, "values": {"host_band_gap_eV": 6.06, "stable_charges": null, "transition_levels": [{"charges": "+4/+3", "above_valence_band_eV": 2.16, "below_conduction_band_eV": 3.9}, {"charges": "+3/+1", "above_valence_band_eV": null, "below_conduction_band_eV": null}, {"charges": "+1/-1", "above_valence_band_eV": null, "below_conduction_band_eV": null}, {"charges": "-1/-2", "above_valence_band_eV": 4.32, "below_conduction_band_eV": 1.73}]}, "ground_state": {"method": "r²SCAN", "program": "our DFT code", "energy_above_hull_meV_per_atom": 38, "magnetic_order": "none"}, "notes_on_the_results": {"notes": ["Charges from +4 to −2 were calculated, in a supercell of 96 atoms whose images lie 10.3 Å apart. There, at one mean-value k-point, away from Γ, VASP relaxed 23 defect structures with PBEsol, and then, with r²SCAN, the best at each charge that the defect held. A relaxation stops, often at its first step in the second functional, once it is predicted to gain under 4 meV more in the first or 8 meV in the second, and that gain is counted. One that runs out of steps may have up to 50 meV left. The size correction (after Kumagai and Oba) uses a static permittivity of 9.0 to 12.8 by axis. Of three sites it is on the one that is lowest at a charge of −2, by 1.20 and 1.34 eV in PBEsol. Its other charges were started only there, and on another site its levels may differ. Of the four sites that O has, only three were calculated.", "VASP then ran HSE06 on seven of the defect's structures and on the perfect cell, with the atoms held. Those are the states that were stable in r²SCAN or might become so, and the hybrid hasn't tested any other charge. The valence-band top is the perfect cell's highest level, moved by r²SCAN's step from its k-point to the true top, and the gap of 6.1 eV is HSE06's by our DFT code.", "The study in r²SCAN has these doubts. The closed shell at a charge of +2 came out unstable beside a stable open one, from whose structure it wasn't started. So a lower form or spin of it may have been missed, and its energy and levels aren't settled. The closed shell at a charge of 0 came out unstable beside a stable open one, from whose structure it wasn't started. So a lower form or spin of it may have been missed, and its energy and levels aren't settled. That charge may be the lowest in mid-gap, so the energy there isn't settled. The hybrid ran only on its structures, so a level beside a charge of +2 and 0 isn't settled here either.", "As the Fermi level rises through the gap, the defect's charge seems to go from +4 to +3, then +1, then −1, then −2. (+4/+3) lies 2.16 eV above the valence-band top and 3.90 eV below the conduction-band bottom. (+3/+1) isn't settled, and came out 2.69 eV above the valence-band top and 3.37 eV below the conduction-band bottom. It takes more than one electron at once (negative U), and there the charge +2 lies 0.38 eV higher. (+1/−1) isn't settled, and came out 2.93 eV above the valence-band top and 3.13 eV below the conduction-band bottom. It takes more than one electron at once (negative U), and there the charge 0 lies 0.35 eV higher. (−1/−2) lies 4.32 eV above the valence-band top and 1.73 eV below the conduction-band bottom.", "Counting from the valence-band top, the study from r²SCAN's energies, in the same gap, has (+4/+3) at 1.99 eV; (+3/+1) at 2.61 eV; (+1/−1) at 2.85 eV; (−1/−2) at 4.42 eV. Not all of that study's levels are settled.", "At a charge of −2, it has 3 Al at 1.90 Å, where O had 3 Al at 1.80 Å, and lies 0.6 Å off the site. At a charge of −1, with one unpaired electron and 77% of the atoms' spin on one C, it has 3 Al at 1.91 Å, where O had 3 Al at 1.80 Å, and lies 0.3 Å off the site. At a charge of +1, with one unpaired electron and 70% of the atoms' spin on one C, it has 1 O at 1.46 Å and 1 Al at 1.92 Å, where O had 3 Al at 1.80 Å (of which 2 Al are now 2.00 to 2.05 Å away), and lies 0.4 Å off the site, and one O atom has moved 1.0 Å towards the defect's site. At a charge of +3, with one unpaired electron and 74% of the atoms' spin on one O and one C, it has 1 O at 1.20 Å, where O had 3 Al at 1.80 Å (of which 3 Al are now 2.03 to 2.85 Å away), and lies 0.5 Å off the site, and one O atom has moved 1.6 Å towards the defect's site. At a charge of +4, it has 2 O at 1.28 to 1.35 Å, where O had 3 Al at 1.80 Å (of which 3 Al are now 2.08 to 3.27 Å away), and lies 1.4 Å off the site, and 2 Al atoms have moved 1.3 to 1.4 Å away from the defect's site.", "No charge more positive than +4 was calculated, though it may reach one, so a level may be missing. Only the nearest neighbours are listed, so longer bonds may be left out.", "HSE06 often makes so wide a gap too narrow, by a few tenths of an eV or, in the widest, by over 2 eV, so levels may lie further from one edge or both than is given, and one just inside the true gap may be missed.", "The remaining notes are on the crystal's structure and ground state.", "Another structure of this formula, one built by analogy with a form of SrAl₄O₇, in space group C2/c, lies 21 meV per atom below the crystal."], "on_the_method": {"known_error": "Only two deep acceptors' levels were checked, which were 0.06 and 0.13 eV deeper than measured."}}, "run_times": {"this_property": ["Our DFT code, r²SCAN single point (24 atoms, 32 k-points): 23 s on 4 vCPUs (AMD EPYC).", "Our DFT code, HSE06 single point (24 atoms, 18 k-points): 61 s on 16 vCPUs (AMD EPYC).", "Our DFT code, r²SCAN single point with band energies (24 atoms, 64 k-points, bands at 4 k-points): 34 s on 4 vCPUs (AMD EPYC).", "Our DFT code, r²SCAN DFPT Γ-point phonons, permittivity and Born charges with their ground state (24 atoms, 32 k-points, further k-points of its own for the field's response): 64 s on 16 vCPUs (AMD EPYC).", "pydefect, finite-size charge corrections, 32 runs: 2 to 3 s each on 4 vCPUs, summing to 76 s.", "Its runs, timed or not, include those on the perfect crystal, and the semilocal search for the defect's structures."]}}